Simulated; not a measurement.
{"formula": "ZrTi2Al3", "space_group": "Cmmm", "property": "magnetic moments under pressure", "method": {"name": "r²SCAN, from cells of slightly less and more volume with the shape and atoms relaxed, at 0 K", "program": "dft", "known_error": "In our tests of r²SCAN on three strongly magnetic metals, the net moment's fall with pressure was within 12% of the measured one in two of them, but three times too small in YFe₂, and in 29 crystals whose d ln m/d ln V was 1 or more, another meta-GGA found no magnetic order in half, and typically differed by a factor of two in the rest."}, "notes": ["The remaining notes are on the crystal's structure and ground state.", "r²SCAN can give a metal moments that are too large, or that the real one lacks, and can choose the wrong order."], "values": {"log_moment_slope_with_log_volume": 2.29, "hydrostatic_bulk_modulus_GPa": 112}, "structure": {"cell": {"a": 4.066, "b": 12.191, "c": 4.17}, "sites": [["Zr", "2a", 0, 0, 0], ["Ti", "4i", 0, 0.3266, 0], ["Al", "2c", 0.5, 0, 0.5], ["Al", "4j", 0, 0.1692, 0.5]], "relaxed_in": "r²SCAN", "starting_structure": "a calculated one from the Alexandria database"}, "ground_state": {"method": "r²SCAN", "program": "dft", "energy_above_hull_meV_per_atom": 21, "magnetic_order": "antiferromagnetic"}, "notes_on_the_results": {"notes": ["With 2% less and more volume (steps of 0.02 in ln V), and the shape and atoms relaxed, in the same magnetic order, the pressure changes by +2.33 and −2.15 GPa, which is a bulk modulus of 112 GPa. Each 1% of volume changes a by 0.33%, b by 0.33% and c by 0.34%.", "The integral of the spin density's size, which is 0.30 μB per atom, changes by −4.47% when squeezed and by +4.70% when stretched, so d ln m/d ln V is 2.29."]}, "run_times": {"this_property": ["r²SCAN relaxation in a fixed cell, 6 runs (12 atoms, 432 k-points, spin-polarised): from 14 s (2 steps) to 22 s (3 steps) on 16 vCPUs (AMD EPYC), summing to 1.7 min."]}}